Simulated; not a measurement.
{"formula": "Pr2Ni12As7", "space_group": "P-6", "property": "electric field gradients and quadrupole couplings", "method": {"name": "r²SCAN", "program": "our DFT code", "known_error": "In our tests on 74 crystals, 83 quadrupole couplings of various elements lay typically 10% from the measured ones, and within 25% four times in five, though small ones can be far off."}, "notes": ["The gradients are for atoms at rest. Vzz is the tensor's principal value of largest size. A coupling is the size of eQVzz/h, for the isotope's tabulated quadrupole moment Q (Stone, IAEA, INDC(NDS)-0833, 2021). A site's number counts its element's sites in the structure's order.", "The gradient at Ni1, Ni2, Ni3 and Ni4 is less sure than the known error says. In our repeats of gradients over 0.3 × 10²¹ V/m² that passed our other checks, our DFT code's and VASP's sizes differed by over a quarter at 17 of 48 sites of Ni and 12 of 44 of Ir, against 4% of all others.", "In our tests on five metals of lanthanides with 4f in the core, each relaxed in both codes, our DFT code's and VASP's gradients at atoms other than the lanthanide and Pt differed by up to a quarter, and small ones and their asymmetries by more.", "Any hyperfine field from the 4f moments of Pr is left out.", "The remaining notes are on the crystal's structure and ground state.", "Pr is calculated as trivalent, with its 4f electrons held in the core, so their moment and levels are left out. Its PAW file is pslibrary's, regenerated with an added f projector that was set by agreement with VASP."], "caution": "Some of these results are doubtful; see the notes after them.", "values": {"sites": {"Pr1": {"Vzz_1e21_V_per_m2": null}, "Pr2": {"Vzz_1e21_V_per_m2": null}, "Ni1": {"Vzz_1e21_V_per_m2": 2.49, "asymmetry": 0.18, "isotope": "61Ni", "quadrupole_coupling_size_MHz": 9.74, "highest_NQR_line_MHz": 4.9}, "Ni2": {"Vzz_1e21_V_per_m2": 1.81, "asymmetry": 0.2, "isotope": "61Ni", "quadrupole_coupling_size_MHz": 7.08, "highest_NQR_line_MHz": 3.57}, "Ni3": {"Vzz_1e21_V_per_m2": 1.69, "asymmetry": 0.59, "isotope": "61Ni", "quadrupole_coupling_size_MHz": 6.62, "highest_NQR_line_MHz": 3.49}, "Ni4": {"Vzz_1e21_V_per_m2": 1.1, "asymmetry": 0.8, "isotope": "61Ni", "quadrupole_coupling_size_MHz": 4.3, "highest_NQR_line_MHz": 2.37}, "As1": {"Vzz_1e21_V_per_m2": 7.64, "asymmetry": 0.0, "Vzz_axis": "along c", "isotope": "75As", "quadrupole_coupling_size_MHz": 57.4, "highest_NQR_line_MHz": 28.7}, "As2": {"Vzz_1e21_V_per_m2": -5.43, "asymmetry": 0.81, "Vzz_axis": "at right angles to c", "isotope": "75As", "quadrupole_coupling_size_MHz": 40.8, "highest_NQR_line_MHz": 22.5}, "As3": {"Vzz_1e21_V_per_m2": 4.59, "asymmetry": 0.23, "Vzz_axis": "at right angles to c", "isotope": "75As", "quadrupole_coupling_size_MHz": 34.5, "highest_NQR_line_MHz": 17.4}}}, "structure": {"cell": {"a": 9.342, "c": 3.889}, "sites": [["Pr", "1a", 0, 0, 0], ["Pr", "1d", "1/3", "2/3", 0.5], ["Ni", "3j", 0.1, 0.3913, 0], ["Ni", "3j", 0.3901, 0.2038, 0], ["Ni", "3k", 0.0399, 0.7558, 0.5], ["Ni", "3k", 0.5583, 0.1299, 0.5], ["As", "1e", "2/3", "1/3", 0], ["As", "3j", 0.0674, 0.6266, 0], ["As", "3k", 0.2679, 0.0341, 0.5]], "relaxed_in": "r²SCAN", "starting_structure": "a calculated one from the Materials Project"}, "ground_state": {"method": "r²SCAN", "program": "our DFT code", "energy_above_hull_meV_per_atom": 14, "magnetic_order_without_4f_moments": "none"}, "notes_on_the_results": {"notes": ["In 10²¹ V/m², Vzz comes out as +0.47 (asymmetry 0.00) at Pr1 and −1.7 (asymmetry 0.00) at Pr2. That isn't given as a value, since the 4f electrons are frozen as a round shell, which leaves out their own gradient.", "By Löwdin's projections, As1's p orbital along the axis of Vzz holds 1.28 electrons, and the two across it 1.26 each on average; As2's p orbital along the axis of Vzz holds 1.33 electrons, and the two across it 1.29 each on average; As3's p orbital along the axis of Vzz holds 1.28 electrons, and the two across it 1.32 each on average. These counts move charge from anions to cations, so they compare only between sites with like neighbours, and to about 0.03 electron. In our tests an imbalance of under 0.2 electron followed the gradient poorly.", "At Ni1, Ni2, Ni3 and Ni4, a coarser mesh of k-points may change the gradient by up to a quarter, or by 0.04 × 10²¹ V/m² where it is small.", "Where the asymmetry is near 1, Vzz's sign and axis say little."]}, "run_times": {"this_property": ["Our DFT code, r²SCAN single point with electric field gradients, 2 runs (21 atoms): 44 s (351 k-points) and 1.9 min (784 k-points) on 16 vCPUs.", "Our DFT code, r²SCAN single point (21 atoms, 351 k-points): 53 s on 16 vCPUs (AMD EPYC).", "Together these used 57 vCPU-minutes."]}}